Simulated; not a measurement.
{"formula": "PdAsO4", "space_group": "C2/c", "property": "magnetic ordering temperature, exchange couplings and magnons", "method": {"name": "r²SCAN fit to collinear orders' energies, with a classical Monte Carlo", "program": "The DFT code and UppASD 6.0.2", "known_error": "On insulators in our tests, it came within a quarter of the measured ordering temperature for 8 of 17, and was mostly too high."}, "notes": ["These values belong to the calculated collinear order, which may well not be the real one, and another order would have others.", "The couplings are from the energies of collinear orders, with the relaxed crystal held. 20 runs were made, in cells of up to 24 atoms. The k-meshes have 54 to 108 points.", "The magnons are from linear spin-wave theory without anisotropy.", "The Curie–Weiss temperature is much rougher than an ordering temperature, and can have the wrong sign where couplings compete.", "A coupling's neighbours are the number of such pairs that an atom of its first site has, on average.", "With the same couplings, quantum spins S would have mean-field and Curie–Weiss temperatures (S + 1)/S times as large as these classical ones.", "The remaining notes are on the crystal's structure and ground state.", "r²SCAN can choose the wrong magnetic order, or give one to a crystal that really has none."], "caution": "Some of these results are doubtful; see the notes after them.", "values": {"neel_temperature_K": null, "mean_field_temperature_K": 25, "curie_weiss_temperature_K": 4.4, "model_keeps_the_order": true, "magnon_bandwidth_meV": 21, "fastest_magnon_speed_km_per_s": 6.0, "slowest_magnon_speed_km_per_s": 0.57, "mean_spins_with_what_they_induce_μB": {"Pd": 1.0}, "chief_couplings": [{"pair": "Pd–Pd", "distance_Å": 4.83, "neighbours": 4, "spins": "parallel", "J_meV": 0.96}, {"pair": "Pd–Pd", "distance_Å": 4.94, "neighbours": 2, "spins": "opposed", "J_meV": 0.63}, {"pair": "Pd–Pd", "distance_Å": 5.29, "neighbours": 2, "spins": "opposed", "J_meV": -2.11}, {"pair": "Pd–Pd", "distance_Å": 5.93, "neighbours": 2, "spins": "opposed", "J_meV": 0.14}]}, "structure": {"cell": {"a": 8.072, "b": 5.688, "c": 7.819, "beta": 96.58}, "sites": [["Pd", "4c", 0.25, 0.25, 0], ["As", "4e", 0, 0.0705, 0.25], ["O", "8f", 0.021, 0.2355, 0.0746], ["O", "8f", 0.1755, 0.1034, 0.7837]], "relaxed_in": "r²SCAN", "starting_structure": "a calculated one from the Alexandria database"}, "ground_state": {"method": "r²SCAN", "program": "dft", "energy_above_hull_meV_per_atom": 116, "magnetic_order": "antiferromagnetic"}, "notes_on_the_results": {"notes": ["They are fitted to E = −Σ J e·e over pairs of unit vectors, so a positive J favours parallel spins. There are 7 couplings, out to 7.8 Å, which take in those of longer bonds. Of the couplings, 3 are too small to tell from none, and taken as none. The fit has no separate term for one bond within that reach, at 7.77 Å, so its coupling is either missing or taken in by others. The fit misses the energies by 0.06 meV per spin, where those energies span 7.8 meV per spin.", "All of one atom's couplings add up to: Pd +6.53 meV. In such a sum each counts as positive where it favours this order. In the model, parallel spins lie 2.7 meV per spin above this order, with the structure held.", "In the model this order is stable against every small turn, so no spiral, canting or other order lies lower.", "In a classical Monte Carlo (UppASD) it orders at 14 K, against 25 K in mean field. In one direction the order has next to no stiffness, so the Monte Carlo's figure depends much on the shape of the sample that was simulated, and isn't given as a value.", "The remaining notes are on the crystal's structure and ground state.", "Without a U, the gap in r²SCAN of a compound with moments on an open d shell can be several times too narrow."]}, "run_times": {"this_property": ["r²SCAN single point, 19 runs (spin-polarised): from 7 s (24 atoms, 54 k-points) to 44 s (24 atoms, 60 k-points) on 16 vCPUs, summing to 6.3 min.", "r²SCAN single point (12 atoms, 108 k-points, spin-polarised): 24 s on 4 vCPUs (Intel Xeon).", "UppASD, classical Heisenberg Monte Carlo temperature scan with the model's ground state and spin waves (4 spins and 20 couplings per cell, supercells of some thousands of spins): 19 s on 16 vCPUs (AMD EPYC).", "Together these used 1.8 vCPU-hours."]}}